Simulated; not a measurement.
{"formula": "CsGaHfCl6", "space_group": "P-31c", "property": "refractive index and optical absorption", "method": {"name": "r²SCAN+rVV10 by independent particles, moved to HSE06's gap, without excitons, local fields, phonons or spin–orbit coupling", "program": "dft", "known_error": "In our tests on 54 crystals with direct gaps over 1.2 eV, it missed the refractive index measured below the gap by 3% on average, while Abbe numbers were about a quarter too high, and absorption near the edge was often only half the measured."}, "notes": ["The onsets rest on HSE06's gap, which is too narrow in such halides, and leave out excitons, which lower a real edge and so take back part of that error. In our tests on five, that gap lay from 1.5 eV under the measured edge of absorption to 0.3 above it.", "Coordinates of k are in the reciprocal axes of the conventional cell.", "The remaining notes are on the crystal's structure and ground state.", "The gap of a halide in r²SCAN+rVV10 is typically 25 to 35% too narrow, by our tests."], "caution": "Some of these results are doubtful; see the notes after them.", "values": {"refractive_index_at_long_wavelengths": 1.76, "electronic_permittivity": 3.1, "refractive_index_at_589_nm": 1.81, "refractive_index_at_589_nm_by_polarisation": {"across c": 1.85, "along c": 1.75}, "birefringence_at_long_wavelengths": 0.076, "birefringence_at_589_nm": 0.1, "abbe_number": 19, "onset_of_direct_absorption_at_1_per_μm_eV": 4.29, "onset_above_band_gap_eV": 0.04, "onset_of_direct_absorption_at_10_per_μm_eV": 4.29, "direct_absorption_at_589_nm_per_μm": 0, "efficiency_of_an_ideal_solar_cell_0.5_μm_thick_by_direct_absorption_percent": 0.0}, "structure": {"cell": {"a": 7.259, "c": 13.906}, "sites": [["Cs", "2b", 0, 0, 0], ["Ga", "2c", "1/3", "2/3", 0.25], ["Hf", "2d", "2/3", "1/3", 0.25], ["Cl", "12i", 0.0501, 0.3984, 0.6478]], "relaxed_in": "r²SCAN+rVV10", "starting_structure": "a calculated one from the Alexandria database"}, "ground_state": {"method": "r²SCAN+rVV10", "program": "dft", "energy_above_hull_meV_per_atom": 93, "magnetic_order": "none"}, "notes_on_the_results": {"notes": ["Every transition is moved up by 0.71 eV, which makes the least direct gap 4.29 eV, as in HSE06. The band gap in HSE06 is 4.25 eV, and without phonons nothing is absorbed between the two.", "The transition across r²SCAN+rVV10's least direct gap, at a point near k = (0.2, 0.2, 0), is weak: its Kane energy 2|p|²/m is 0.88 eV, as a mean over polarisations (1.3 across c and 0.00 along c). That is summed over the 2 transitions within about 0.03 eV of the lowest. The first transition at that point whose mean Kane energy is 1 eV or more lies 0.08 eV higher. But absorption is strong just above that gap, so the transition across the least direct gap doesn't describe the edge.", "Some polarisation reaches 1 per μm at 4.29 eV, but from 4.68 to 5.48 eV none does, and only at 5.51 eV do they all. By axis, it is first reached at 4.29 eV across c and 5.48 eV along c. In between, the strongest absorption falls back to 0.00 per μm, at 4.94 eV.", "Up to 11 eV, the mean ε₂, smoothed by 0.1 eV, has 7 peaks, of which the lowest in energy and the most prominent are 5.5 at 4.4 eV, 6.6 at 6.3 eV, 2.3 at 7.0 eV and 3.3 at 9.8 eV.", "Spin–orbit coupling, which is left out, narrows the least direct gap by 0.07 eV, and may move the onsets by as much.", "A weaker band lies below the main absorption, and the onset at 1 per μm may be either's."]}, "run_times": {"this_property": ["HSE06 single point with band energies (18 atoms, 12 k-points, bands at 5 k-points): 43 s on 16 vCPUs (Intel Xeon).", "r²SCAN+rVV10 single point with independent-particle optics (18 atoms, 32 k-points, 208 bands, k·p interpolation between the k-points): 83 s on 4 vCPUs (Intel Xeon).", "r²SCAN+rVV10 single point with independent-particle optics (18 atoms, 32 k-points, 1 k-point for the optics, 61 empty bands): 59 s on 4 vCPUs (Intel Xeon).", "Together these used 21 vCPU-minutes."]}}